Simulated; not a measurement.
{"formula": "Hg3Cd3Sb2Br6", "space_group": "P-3m1", "property": "orbital make-up of the electronic states", "method": {"name": "r²SCAN+rVV10, with Löwdin's projections of the states", "program": "our DFT code", "known_error": "In our tests on 61 crystals, our DFT code and VASP agreed within 0.05 eV on a centre and 1 point on a share nine times in ten, but another choice of orbitals often changes a share by 10 to 60% of itself, and typically moves a centre by 0.1 eV, or by 0.3 for an early metal's d and 0.7 for a metal's p."}, "notes": ["Our DFT code projects the states on free atoms' orbitals, made orthogonal by Löwdin's method, and our own script averages over energy, so counts and shares are approximate.", "A shell's centre is the mean energy of the middle 80% of its filled states, over all its element's atoms, and its marks are the means around their 10% and 90% points. Its count includes its share of the bonds, so a formally empty shell has one too.", "In our tests against measurement (in arXiv:1505.05245 and arXiv:2007.11150), r²SCAN put the d states of Zn and Cd 1.6 to 3.2 eV too high.", "Energies are from the valence-band top, and states are counted down to −17 eV. A shell may have gaps between its marks, so its centre is a mean and needn't be a level. Weight in a distant band can pull a mark far out, and the centre too.", "The shares of the highest filled and the lowest empty state are means over any states that are degenerate with them. Those within 0.3 eV can differ, since a flatter band nearby can outweigh that state.", "These states are calculated without spin–orbit coupling, which would split Br 4p, Hg 5d and Sb 5p.", "The remaining notes are on the crystal's structure and ground state.", "The gap in r²SCAN+rVV10 is typically 20 to 30% too narrow, by our tests."], "caution": "Some of these results are doubtful; see the notes after them.", "structure": {"cell": {"a": 8.067, "c": 7.9}, "sites": [["Hg", "3e", 0.5, 0, 0], ["Cd", "1b", 0, 0, 0.5], ["Cd", "2d", "1/3", "2/3", 0.4835], ["Sb", "2d", "1/3", "2/3", 0.8338], ["Br", "6i", 0.1673, 0.8327, 0.3084]], "relaxed_in": "r²SCAN+rVV10", "starting_structure": "a calculated one, made by putting other elements into a structure from the Materials Project or the Crystallography Open Database and relaxing it with the learned potential PET-OMat"}, "values": {"filled_shells": {"Hg 5d": {"electrons_per_atom": 9.9, "centre_eV": -5.88, "lower_mark_eV": -6.4, "upper_mark_eV": -5.5}, "Cd 4d": {"electrons_per_atom": 10.0, "centre_eV": -7.97, "lower_mark_eV": -8.2, "upper_mark_eV": -7.8}, "Sb 5s": {"electrons_per_atom": 1.8, "centre_eV": -8.46, "lower_mark_eV": -9.8, "upper_mark_eV": -4.1}, "Sb 5p": {"electrons_per_atom": 4.0, "centre_eV": -1.41, "lower_mark_eV": -5.0, "upper_mark_eV": 0.0}, "Br 4p": {"electrons_per_atom": 5.7, "centre_eV": -2.2, "lower_mark_eV": -4.1, "upper_mark_eV": -1.0}}, "shares_within_0.3_eV_of_the_valence_band_top_percent": {"Sb 5p": 77, "Br 4p": 17, "Hg 5d": 1, "the rest": 4}, "shares_within_0.3_eV_of_the_conduction_band_bottom_percent": {"Br 4p": 14, "Sb 5s": 12, "Sb 5p": 5, "Hg 5d": 2, "the rest": 67}, "shares_of_the_highest_filled_state_percent": {"Sb 5p": 79, "Br 4p": 15, "Hg 5d": 2, "the rest": 4}, "shares_of_the_lowest_empty_state_percent": {"Sb 5s": 14, "Br 4p": 12, "Hg 5d": 3, "Sb 5p": 2, "the rest": 69}}, "ground_state": {"method": "r²SCAN+rVV10", "program": "our DFT code", "energy_above_hull_meV_per_atom": 47, "magnetic_order": "none"}, "notes_on_the_results": {"notes": ["The rest of the states lies in shells that aren't named, such as most elements' outer s, or in no orbital, as between the atoms. At the conduction-band bottom it is so large that the named shells are a poor description. Most metals' empty p shells aren't projected on, so their neighbours' counts and shares take in part of that weight."]}, "run_times": {"this_property": ["Our DFT code, r²SCAN+rVV10 single point with density of states (14 atoms, 4×4×4 k-mesh, 448-point k-mesh for the density of states): 46 s on 16 vCPUs (Intel Xeon)."]}}